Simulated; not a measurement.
{"formula": "LaTaN3", "space_group": "P2_1/c", "property": "band gap", "method": {"name": "HSE06, without phonons or spin–orbit coupling, but for the values that name the coupling", "program": "dft", "known_error": "In our tests on 150 semiconductors to which it gave 1 to 4 eV, HSE06 missed the measured gap by 0.3 eV on average, and was up to about 1 eV too narrow in ionic ones."}, "notes": ["The change that spin–orbit coupling makes to the gap is from HSE06 made self-consistent with it.", "Coordinates of k are in the reciprocal axes of the conventional cell."], "structure": {"cell": {"a": 7.078, "b": 5.73, "c": 8.297, "beta": 125.66}, "sites": [["La", "4e", 0.2395, 0.2458, 0.1222], ["Ta", "4e", 0.2282, 0.7238, 0.3587], ["N", "4e", 0.0596, 0.0338, 0.2883], ["N", "4e", 0.27, 0.7384, 0.637], ["N", "4e", 0.4209, 0.1, 0.9617]], "relaxed_in": "r²SCAN", "starting_structure": "a calculated one from the Materials Project"}, "values": {"band_gap_eV": 1.43, "gap_type": "indirect", "valence_top_at": "zone-boundary point k = (0.5, 0, 0)", "conduction_bottom_at": "Γ", "least_direct_gap_eV": 1.54, "least_direct_gap_at": "zone-boundary point k = (0.5, 0, 0)", "band_gap_with_spin_orbit_eV": 1.43, "least_direct_gap_with_spin_orbit_eV": 1.54}, "ground_state": {"method": "r²SCAN", "program": "dft", "energy_above_hull_meV_per_atom": 59, "band_gap_eV": 0.76, "band_gap_with_spin_orbit_eV": 0.75, "magnetic_order": "none"}, "run_times": {"this_property": ["HSE06 single point with band energies, 2 runs (20 atoms): 16 s (18 k-points, bands at 1 k-point) and 60 s (75 k-points, bands at 7 k-points) on 16 vCPUs (AMD EPYC).", "HSE06+SOC single point with band energies (20 atoms, 18 k-points, bands at 1 k-point): 2.2 min on 32 vCPUs (Intel Xeon).", "Together these used 90 vCPU-minutes."]}}